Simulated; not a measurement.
{"formula": "Rb3(B12H12)I", "space_group": "R-3m", "property": "band gap under pressure", "method": {"name": "r²SCAN, from cells of slightly less and more volume with the shape and atoms relaxed, at 0 K", "program": "dft", "known_error": "In our tests of r²SCAN on nine mostly stiff crystals without moments, the gap's dE/d ln V was on average 1.0 eV from the measured one and its dE/dP 7 meV per GPa, though a soft crystal's error per GPa can be many times that."}, "notes": ["The slopes leave out spin–orbit coupling, which can change them.", "The remaining notes are on the crystal's structure and ground state.", "The gap in r²SCAN is typically 20 to 30% too narrow, by our tests.", "With spin–orbit coupling a gap in r²SCAN is usually too narrow, so it needn't be nearer the real one than the gap without."], "values": {"gap_slope_with_pressure_meV_per_GPa": 127, "gap_slope_with_log_volume_eV": -1.88, "least_direct_gap_slope_with_log_volume_eV": -2.14, "hydrostatic_bulk_modulus_GPa": 14.9}, "structure": {"cell": {"a": 10.404, "c": 11.502}, "sites": [["Rb", "9d", 0.5, 0, 0.5], ["B", "18h", 0.0568, 0.9432, 0.3832], ["B", "18h", 0.0921, 0.9079, 0.5277], ["H", "18h", 0.0972, 0.9028, 0.3006], ["H", "18h", 0.1574, 0.8426, 0.5482], ["I", "3a", 0, 0, 0]], "relaxed_in": "r²SCAN", "starting_structure": "a calculated one from the Materials Project"}, "ground_state": {"method": "r²SCAN", "program": "dft", "energy_above_hull_meV_per_atom": 2, "band_gap_eV": 5.2, "band_gap_with_spin_orbit_eV": 4.96, "magnetic_order": "none"}, "notes_on_the_results": {"notes": ["With 2% less and more volume (steps of 0.02 in ln V), and the shape and atoms relaxed, the pressure changes by +0.32 and −0.28 GPa, which is a bulk modulus of 14.9 GPa. Each 1% of volume changes a by 0.31% and c by 0.38%.", "The r²SCAN gap changes by +37 meV when squeezed and by −38 meV when stretched, so dE/d ln V is −1.88 eV and dE/dP is 126.5 meV per GPa.", "The least direct gap changes by +43 meV when squeezed and by −43 meV when stretched, so its dE/d ln V is −2.14 eV and its dE/dP is 143.8 meV per GPa."]}, "run_times": {"this_property": ["r²SCAN relaxation in a fixed cell, 5 runs (28 atoms, 112 k-points): from 7 s (1 step) to 13 s (4 steps) on 16 vCPUs (AMD EPYC), summing to 47 s.", "r²SCAN single point with band energies, 3 runs (28 atoms, 32 k-points, bands at 25 k-points): 6 to 7 s each on 16 vCPUs (AMD EPYC), summing to 19 s.", "Together these used 18 vCPU-minutes."]}}